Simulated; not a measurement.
{"formula": "CaB3O5(OH)", "space_group": "Pna2_1", "property": "spin–orbit splittings at the band edges", "method": {"name": "r²SCAN with spin–orbit coupling", "program": "dft", "known_error": "In our tests on 11 semiconductors with no atom heavier than tellurium, r²SCAN's split-off energies were typically 5% under the measured ones (in Carrier and Wei, arXiv:cond-mat/0403409), while its gaps are usually too narrow, and its spin splittings have had only one test against measurement (Sakano et al., arXiv:1205.3005)."}, "notes": ["The bands, and so the gap, were made self-consistent with spin–orbit coupling, with no atom moved.", "Coordinates of k are in the reciprocal axes of the conventional cell.", "The remaining notes are on the crystal's structure and ground state.", "The gap in r²SCAN is typically 20 to 30% too narrow, by our tests."], "structure": {"cell": {"a": 13.479, "b": 6.949, "c": 4.387}, "sites": [["Ca", "4a", 0.0949, 0.205, 0], ["H", "4a", 0.0462, 0.483, 0.4731], ["B", "4a", 0.0716, 0.7128, 0.0333], ["B", "4a", 0.1439, 0.8444, 0.5529], ["B", "4a", 0.2309, 0.5946, 0.8373], ["O", "4a", 0.0319, 0.3463, 0.4561], ["O", "4a", 0.0699, 0.7551, 0.3569], ["O", "4a", 0.0966, 0.8801, 0.848], ["O", "4a", 0.1429, 0.5497, 0.9753], ["O", "4a", 0.1774, 0.0278, 0.4202], ["O", "4a", 0.2325, 0.7216, 0.5982]], "relaxed_in": "r²SCAN", "starting_structure": "a calculated one from the Materials Project"}, "values": {"r²SCAN_gap_without_the_coupling_eV": 6.29, "r²SCAN_gap_with_the_coupling_eV": 6.29, "valence_top_at": "near k = (0.5, 0.5, 0.08)", "conduction_bottom_at": "Γ", "valence_spin_splitting_meV": 0, "conduction_spin_splitting_meV": 0, "conduction_spin_splitting_coefficient_α_eV_Å": "under 0.05"}, "ground_state": {"method": "r²SCAN", "program": "dft", "energy_above_hull_meV_per_atom": 0, "magnetic_order": "none"}, "notes_on_the_results": {"notes": ["Without the coupling, neither edge is a threefold level that lies clear of the other bands, so no split-off energy is given.", "Spins at the valence edge: the band's two branches lie within 1 meV of each other. The edge lies 0.119 Å⁻¹ from the zone-boundary point k = (0.5, 0.5, 0), where time reversal makes them meet, and 24 meV higher than the band there. That is more than the splitting, so the edge has been moved by something else, and no linear coefficient describes it.", "Spins at the conduction edge: the band's two branches lie within 1 meV of each other. Near Γ they have no splitting that is linear in k, or one with a coefficient under 0.05 eV Å."]}, "run_times": {"this_property": ["r²SCAN+SOC single point with band energies (44 atoms, 24 k-points, with a search for the band edges over many further k-points): 3.4 min on 16 vCPUs (AMD EPYC)."]}}